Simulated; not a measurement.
{"formula": "YZnPO", "space_group": "R-3m", "property": "point defect", "of": {"defect": "P vacancy"}, "method": {"name": "r²SCAN supercell at one k-point, searched from several starting structures in PBEsol, corrected for its size, and set against HSE06's band edges", "program": "VASP 6.6.1, with our DFT code for the band edges and the permittivity, and pydefect 0.10.1 for the correction", "known_error": "Seven anion vacancies' levels were 0.6 eV from measured ones on average; formation energies were 0.5 eV off for Schottky and Frenkel pairs, nearly all in halides, and a like calculation of neutral oxygen vacancies was 0.8 eV off."}, "notes": ["Charges from +3 to −3 were calculated, in a supercell of 56 atoms whose images lie 10.3 Å apart. There, at one mean-value k-point, away from Γ, VASP relaxed 23 defect structures with PBEsol, and then, with r²SCAN, the best at each charge that the defect held. A relaxation stops, often at its first step in the second functional, once it is predicted to gain under 4 meV more in the first or 8 meV in the second, and that gain is counted. One that runs out of steps may have up to 50 meV left. The size correction (after Kumagai and Oba) uses a static permittivity of 16 to 21 by axis.", "The remaining notes are on the crystal's structure and ground state.", "The gap in r²SCAN is typically 20 to 30% too narrow, by our tests."], "caution": "Some of these results are doubtful; see the notes after them.", "values": {"host_band_gap_eV": 2.04, "stable_charges": null, "transition_levels": [{"charges": "+1/-1", "above_valence_band_eV": null, "below_conduction_band_eV": null}, {"charges": "-1/-2", "above_valence_band_eV": null, "below_conduction_band_eV": null}, {"charges": "-2/-3", "above_valence_band_eV": 1.41, "below_conduction_band_eV": 0.63}], "formation_energy_with_fermi_level_at_valence_band_top_eV": {"+1": 0.67, "0": 2.01, "-1": null, "-2": 4.55, "-3": 5.96}, "formation_energy_with_fermi_level_in_mid_gap_eV": null, "growth_for_these_energies": {"favours_the_defect": "most", "chemical_potentials_from_elements_at_0_K_eV": {"P": -0.98}, "in_equilibrium_with": ["solid Y₂O₃ from the Materials Project", "solid YP from the Materials Project", "solid YZn₁₂ from the Materials Project"]}, "opposite_growth": {"chemical_potentials_from_elements_at_0_K_eV": {"P": -0.25}, "in_equilibrium_with": ["solid Y₂O₃ from the Materials Project", "solid YP from the Materials Project", "solid ZnP₂ from the Materials Project"], "adds_to_formation_energy_eV": 0.73}, "unpaired_electrons": {"+1": 0, "-1": 0, "-2": 1, "-3": 0}}, "structure": {"cell": {"a": 3.875, "c": 30.299}, "sites": [["Y", "6c", 0, 0, 0.1203], ["Zn", "6c", 0, 0, 0.3037], ["P", "6c", 0, 0, 0.3877], ["O", "6c", 0, 0, 0.1945]], "relaxed_in": "r²SCAN", "starting_structure": "a calculated one from the Materials Project"}, "ground_state": {"method": "r²SCAN", "program": "our DFT code", "energy_above_hull_meV_per_atom": 0, "magnetic_order": "none"}, "notes_on_the_results": {"notes": ["Aligned by the mean electrostatic potential, HSE06's valence-band top lies 0.29 eV below r²SCAN's, and its conduction-band bottom 0.18 eV above r²SCAN's, whose gap is 1.57 eV with the supercell's settings. Unless it is said below, a deep level stays put while those edges move, so its depth changes by that edge's shift.", "At a charge of +1, its 4 nearest Zn (at first 2.36 to 2.54 Å away) move about 0.15 Å inwards. At a charge of −2, with one unpaired electron and 44% of the atoms' spin on three Zn, one Zn atom nearby moves 2.0 Å, into the empty site, and then has 3 Zn at 2.44 to 2.48 Å and 3 Y at 2.90 to 3.24 Å. At a charge of −3, one Zn atom nearby moves 2.1 Å, into the empty site, and then has 3 Zn at 2.35 to 2.47 Å and 3 Y at 2.88 to 3.10 Å.", "At a charge of −1 it or the atoms near it can rearrange, but the best such structure that was found misses being stable by 0.10 eV where it comes nearest: one Zn atom nearby moves 1.0 Å towards the site, and then has 3 P at 2.63 to 3.21 Å, 3 Zn at 2.76 to 2.98 Å, 2 Y at 2.96 to 3.01 Å and 1 O at 2.96 Å, while one other Zn atom moves 0.5 Å towards the site.", "The following capture's numbers are only for information, and aren't settled, since the energy of one of its two charges isn't. At a charge of −2 the defect can capture a hole from the valence-band top, which frees 1.19 eV. The atoms then move, by 14.8 amu^½ Å in mass-weighted distance, and give 0.45 eV to phonons, so the emission peaks at 0.74 eV. Of that relaxation, 0.14 eV is the correction for the cell's size, mostly for the ions' polarisation beyond it. The motion and its forces are only those within the cell. By the forces that set off that motion, the phonons' mean energy is 23 meV, and so the Huang–Rhys factor is 20. That makes the band 0.24 eV wide at half its height in the cold, and 0.37 eV at 300 K. The two states' parabolas cross 0.31 eV up, which is the classical barrier to capture without light. Any error in HSE06's gap passes into these energies. This capture is at the level (−1/−2), 1.19 eV above the valence-band top and 0.85 eV below the conduction-band bottom. That isn't among the levels above, since the state at a charge of −1 misses being stable by 0.10 eV where it comes nearest. In that state, one Zn atom nearby moves 1.0 Å towards the site, and then has 3 P at 2.63 to 3.21 Å, 3 Zn at 2.76 to 2.98 Å, 2 Y at 2.96 to 3.01 Å and 1 O at 2.96 Å, while one other Zn atom moves 0.5 Å towards the site.", "The closed shell at a charge of −1 came out unstable beside a stable open one, from whose structure it wasn't started. So a lower form or spin of it may have been missed, and its energy and levels aren't settled. That charge may be the lowest in mid-gap, so the energy there isn't settled.", "These numbers aren't settled, and are only for information. The charges that came out stable are +1, −2 and −3. With the Fermi level at the valence-band top, the formation energy came out at 3.36 eV at a charge of −1. Counted from the valence-band top, the runs put the level (+1/−2) at 1.29 eV. In mid-gap the formation energy came out at 1.69 eV.", "O₂ is taken as no richer than at 1000 K and 1 bar, and all else is at 0 K. With the Fermi level less than 0.06 eV below the conduction-band bottom its energy is below zero, so it would form until it had pushed the Fermi level back.", "The size correction reaches 1.6 eV, so the energy at a charge of −3 is less sure. At a charge of −2 and −3 it has in effect become Zn on P's site beside a vacancy of Zn. No barrier to that change was calculated, so a plain vacancy may persist, with other levels. Only the nearest neighbours are listed, so longer bonds may be left out.", "The remaining notes are on the crystal's structure and ground state.", "Learned potentials relaxed some other structures of this formula and put them higher, and DFT didn't calculate them, so one may still be lower."]}, "run_times": {"this_property": ["Our DFT code, r²SCAN single point (8 atoms, 100 k-points): 6 s on 4 vCPUs (AMD EPYC).", "Our DFT code, HSE06 single point with band energies (8 atoms, 100 k-points, bands at 2 k-points): 32 s on 16 vCPUs (AMD EPYC).", "Our DFT code, r²SCAN single point with band energies (8 atoms, 169 k-points, bands at 4 k-points): 7 s on 4 vCPUs (AMD EPYC).", "Our DFT code, r²SCAN DFPT Γ-point phonons, permittivity and Born charges with their ground state (8 atoms, 121 k-points, further k-points of its own for the field's response): 25 s on 16 vCPUs (AMD EPYC).", "pydefect, finite-size charge corrections, 27 runs: 2 to 3 s each on 4 vCPUs, summing to 57 s.", "Its runs, timed or not, include those on the perfect crystal, and any on an element, but not those behind its hull of competing phases."]}}